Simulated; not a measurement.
{"formula": "SrNi3(CO3)4", "space_group": "R32", "property": "electronic permittivity and Born charges", "method": {"name": "HSE06 perturbation theory, with the ions held, on the structure from r²SCAN+U (U = 2.4 eV on Ni), in its magnetic order and averaged over that order's domains", "program": "dft", "known_error": "In our tests of HSE06 on 15 magnetic insulators, beside four in which it gave no value or didn't finish, the electronic permittivity was typically 6% from the measured one, and no crystal's mean error was much over 10%, except in two compounds of Eu, whose values were 20 and 51% too high."}, "notes": ["The indices and the reflectance, at normal incidence, hold well below the gap and above the vibrations, and the polarisability is by Clausius and Mossotti's relation. A single permittivity is a mean over directions, and the single index and the reflectance follow from the mean electronic permittivity. The principal indices are listed lowest first, and the birefringence is their spread.", "Tensors have x along a and y in the plane of a and b, and a Born tensor is that of the atom at its site's listed position, with a row for each direction of the field. An element's sites are numbered in the structure's order.", "The structure's stability wasn't tested in HSE06.", "The remaining notes are on the crystal's structure and ground state.", "In our tests on oxides of divalent Mn or Ni, the gap in r²SCAN with a U was mostly too narrow, by up to 1.8 eV.", "r²SCAN+U can choose the wrong magnetic order, or give one to a crystal that really has none."], "caution": "The crystal's structure or ground state is in some doubt; see the notes after the results.", "structure": {"cell": {"a": 9.537, "c": 7.835}, "sites": [["Sr", "3a", 0, 0, 0], ["Ni", "9d", 0.5462, 0, 0], ["C", "3b", 0, 0, 0.5], ["C", "9e", 0.4515, 0, 0.5], ["O", "9e", 0.588, 0, 0.5], ["O", "9e", 0.8648, 0, 0.5], ["O", "18f", 0.0123, 0.2118, 0.1899]], "relaxed_in": "r²SCAN+U (U = 2.4 eV on Ni)", "starting_structure": "a calculated one from the Alexandria database"}, "values": {"electronic_permittivity": 3.08, "refractive_index": 1.76, "principal_refractive_indices": [1.618, 1.82, 1.82], "birefringence": 0.202, "reflectance_below_the_gap": 0.075, "electronic_polarisability_Å3_per_formula_unit": 20.1, "electronic_permittivity_tensor": [[3.31, 0, 0], [0, 3.31, 0], [0, 0, 2.62]], "born_charges_e": [{"site": "Sr", "mean": 2.51, "tensor": [[2.51, 0, 0], [0, 2.51, 0], [0, 0, 2.5]]}, {"site": "Ni", "mean": 2.35, "tensor": [[2.47, 0, 0], [0, 2.37, -0.07], [0, -0.02, 2.22]]}, {"site": "C1", "mean": 2.52, "tensor": [[3.62, 0, 0], [0, 3.62, 0], [0, 0, 0.32]]}, {"site": "C2", "mean": 2.42, "tensor": [[3.4, 0, 0], [0, 3.35, 0.31], [0, 0.46, 0.53]]}, {"site": "O1", "mean": -1.65, "tensor": [[-2.83, 0, 0], [0, -1.18, -0.2], [0, -0.16, -0.92]]}, {"site": "O2", "mean": -1.64, "tensor": [[-2.94, 0, 0], [0, -1.09, -0.29], [0, -0.17, -0.89]]}, {"site": "O3", "mean": -1.58, "tensor": [[-2.66, 0.02, -0.24], [-0.09, -1.15, -0.22], [-0.35, -0.17, -0.93]]}]}, "ground_state": {"method": "r²SCAN+U", "program": "dft", "energy_above_hull_meV_per_atom": 37, "magnetic_order": "ferrimagnetic", "kind_of_order_is_decided_in_this_method": false}, "notes_on_the_results": {"notes": ["The remaining notes are on the crystal's structure and ground state.", "The magnetic order is undecided, since the lowest states are too close to rank with confidence.", "The gap depends on the order: in r²SCAN+U and on the same k-points, another state, with opposed spins and no net moment, has a gap that is 0.06 eV wider."]}, "run_times": {"this_property": ["HSE06 single point (20 atoms, 3×3×3 k-mesh, spin-polarised): 64 s on 16 vCPUs (Intel Xeon).", "HSE06 DFPT permittivity and Born charges with their ground state (20 atoms, 3×3×3 k-mesh, further k-points of its own for the field's response, spin-polarised): 5.7 min on 32 vCPUs (Intel Xeon).", "Together these used 3.3 vCPU-hours."]}}